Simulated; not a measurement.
{"formula": "TiNiRuIr", "space_group": "Pmmm", "property": "Mössbauer parameters", "of": {"nucleus": "193Ir"}, "method": {"name": "r²SCAN", "program": "dft", "known_error": "These runs use's own PAW data, which differ from the ground state's."}, "notes": ["Spin–orbit coupling is left out, which can move the gradients at and beside Ir. In our tests it moved some heavy elements' by next to nothing, and Bi's in Bi₂Se₃ by over half.", "Where the asymmetry is near 1, the signs and Vzz's axis say little."], "values": {"sites": {"Ir": {"isomer_shift_mm_per_s": 1.44, "quadrupole_splitting_mm_per_s": 1.46, "Vzz_1e21_V_per_m2": 8.49, "asymmetry": 0.87, "Vzz_axis": "along a"}}}, "structure": {"cell": {"a": 3.636, "b": 3.789, "c": 3.847}, "sites": [["Ti", "1a", 0, 0, 0], ["Ni", "1g", 0, 0.5, 0.5], ["Ru", "1f", 0.5, 0.5, 0], ["Ir", "1d", 0.5, 0, 0.5]], "relaxed_in": "r²SCAN", "starting_structure": "a calculated one from the Alexandria database"}, "ground_state": {"method": "r²SCAN", "program": "dft", "energy_above_hull_meV_per_atom": 56, "magnetic_order": "none"}, "notes_on_the_results": {"notes": ["The parameters are for atoms at rest. Velocities are for the γ ray of 73 keV. The splitting has the sign of eQVzz, for the ground level's tabulated quadrupole moment Q of +751 mb (Stone, IAEA, INDC(NDS)-0833, 2021).", "By Löwdin's projections in the DFT code, Ir's d orbitals hold 7.96 electrons, and dxy + dx²−y² − (dxz + dyz)/2 − dz² is −0.09, with z along the axis of Vzz. These counts move charge from anions to cations, so they compare only between sites with like neighbours, and to about 0.03 electron. A positive imbalance makes Vzz more positive, but uneven p orbitals, which aren't counted, often outweigh it.", "The isomer shift is against Ir metal, from the density at the nucleus by a straight line that is fitted to the measured shifts of 7 sites. So few sites make the known error itself unsure, and five of them are complex ions, which we calculated in salts of our own choice."]}, "run_times": {"this_property": ["r²SCAN single point with electric field gradients (4 atoms, 18,480 k-points): 2.1 min on 4 vCPUs (Intel Xeon).", "r²SCAN single point with electric field gradients on a coarser k-mesh as a check (4 atoms, 7,200 k-points): 47 s on 4 vCPUs (Intel Xeon).", "r²SCAN single point (4 atoms, 3,744 k-points): 38 s on 4 vCPUs (AMD EPYC).", "Together these used 14 vCPU-minutes."]}}